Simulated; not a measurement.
{"film": "amorphous In₂O₃", "defect": "one added O", "series": "Added O atoms in amorphous In₂O₃, from site to site", "method": "Plane-wave PAW DFT in our DFT code, at the one k-point (¼, ¼, ¼) and at the film's own fixed lattice. r²SCAN found the structures, with the middle of a smooth cutoff at 330 eV in the searches and then at 540 eV. HSE06, DD-PBE0 and HISS are single points at those structures, at 510 eV. DD-PBE0 has 1/ε∞ = 0.243 of exact exchange, by the film's calculated ε∞, and HISS is a double range-separated hybrid. An even number of electrons was relaxed without spin, and then tested for a lower magnetic state in r²SCAN, but in the hybrids only at a peroxide's saddles with a narrow gap. \"HSE06, relaxed\" is no single point, but has each structure converged again in HSE06. At each charge DFT relaxed starting structures about the site. Where a first round of those gave a form of the wanted sort, with an even number of electrons, a learned potential proposed more. The lowest form of that sort was taken, which needn't be the lowest in the cell. Where hops were searched, it then settled, step by step, into any lower minimum that it reaches with its charge kept, either over less than 0.2 eV or, if that minimum is no hop away, by a way no higher than its lowest hop. The film wasn't annealed about it. At −2 the added O is an oxide ion like the rest, and is taken to be the one that is left over when all O are matched to the perfect film's sites by the least movement. At 0 two O are bonded, as a peroxide. The first starts lay within about 3.5 Å of the chosen O, and were followed wherever they relaxed to. The charge −1, which has one hole within 4.2 Å of the added O, was searched from their forms. A single hole counts as trapped if two atoms have at least 0.45 of its spin in r²SCAN, by Hirshfeld's moments. r²SCAN tends to spread a hole, and to distort the film too little about it. It may find none where a hybrid would, and the hybrids' single points may bind one too weakly. That, or a missed form, would make the correlation energy U too low. So a hole was also relaxed in HSE06 directly, with the metals pushed back from one O near the defect, and the spin set there. It began from r²SCAN's lowest minimum, or from the form with no hole, and r²SCAN's starts may include its result. In \"HSE06, relaxed\", levels and comparisons between sites take the lower of the two forms, unless that hole went over 4.2 Å away. Where it's over 0.1 eV the lower, those comparisons leave out the other methods' values that involve this charge, as a film's means always do. They leave out those values in every method where HSE06's hole didn't stay at the defect, and r²SCAN's lies over 0.2 eV above one that spread or went elsewhere. A formation energy has the Fermi level at the same method's conduction edge, counts O from ½O₂ at rest, and has Kumagai and Oba's correction for a charge's images. A level (q/q′) is the Fermi level at which those charges' lowest forms tie. Unless they say otherwise, levels are counted from the same method's conduction edge in the perfect cell, with its atoms at rest, so a positive one is in the band. The valence edge is that cell's highest filled level, and a level under it means that the holes would rather be in the band. Two charges' forms may lie at different places, and what is calculated from both then includes the energy of that move. The edges are from a 2×2×2 mesh through Γ. Electrons that spread over more than a quarter of the atoms are the band's, and give no value. Atoms' charges and spins, lengths and harmonic wavenumbers are r²SCAN's, the last with all but the defect's own atoms held. A free energy adds the ideal gases, those atoms' modes and an O₂'s spin states, less the chosen O's three modes for each O of the film that those atoms include or replace, and no other change in the film's vibrations or edges. To see whether the glass itself had relaxed, each of r²SCAN's forms was undone and relaxed, which can miss a gain. A form one hop away wasn't, and may include one. It's the end of a hop that was recorded, and others may end lower. In, Ga and Zn count as bonded to O, F or N within 2.65, 2.35 and 2.5 Å, and to Cl within 0.35 more. Two anions are bonded within 2.1 Å, or 2.3 with Cl. A metal's count of O leaves out an added O₂. Its bond to O is broken or made if it passes that length by 0.15 Å on both sides. Coordinates are in Å from the middle of the defect's anions, or from the O that has most of a lone hole, as are a form's distances to the chosen site and to other forms. The film's change leaves out any atom that is added or taken out, with its bonds.", "film's_making": "The film is modelled by 7 cubic, periodic and stoichiometric cells of 180 atoms, with no surface and no hydrogen of their own. A learned potential cooled each from a melt, at 30 K/ps from 1,900 to 700 K, at no pressure. Most compositions were cooled more slowly, but those like this one then tend to crystallise. 5 more of this film's cells were dropped for beginning to crystallise. r²SCAN relaxed the cells to zero pressure, though a cube keeps a shear stress of about 1 GPa, and aged them: it put a vacancy (neutral, and +2) or a proton at each O, or a hydride beside each metal atom, relaxed, undid that and relaxed again, and kept any form that was over 0.04 eV lower with no O–O or metal–metal bond. A wider search can still find lower ones. A sputtered or ALD film isn't made so, and its structure may differ.", "known_errors": "At 30 sites of ten such defects in three compositions, r²SCAN's search was repeated with up to twice the starts and other random shakes. Of their 55 forms, 51 kept their energy within 0.05 eV. The other four differed by 0.3 to 0.5 eV (20 to 35% of r²SCAN's mean gap), two each way, so a search can miss a lower form. In cells four times as large, relaxed again in r²SCAN at the lower cutoff and with no new search, 55 formation energies moved by 0.13 eV, and 39 levels by 0.12 (root mean squares; both about 9% of that gap). Those of charged added O, of two holes and of two trapped electrons moved by up to 0.5. At the same structures, 16 r²SCAN levels differed in VASP by 0.04 eV, and 47 formation energies by 0.08 (root mean squares; 3 and 6% of that gap). From each method's conduction edge, 27 two-electron levels of added O, and of N, F or Cl in an O's place, lay on average 0.60 eV higher in r²SCAN than in the RPA with G₀W₀'s edge, and 0.42 higher in HSE06 (20 and 14% of G₀W₀'s gap). DD-PBE0's and HISS's differed from the RPA's by 2 and 4% of it (root mean squares).", "lab_check": "No energy or level of this defect in an amorphous film was compared with a measurement, so those and their trends with composition are unchecked. We found no sound measured energy of a peroxide of In, Ga or Zn. In crystals, the enthalpies of making Li₂O₂, SrO₂ and BaO₂ from their metals' oxides and O₂ were compared with measured ones, at 298 K and with r²SCAN's harmonic modes. HSE06's were too high by 0.29 eV for each added O (a root mean square; 49% of their size), which misses our bar of 0.2 eV, DD-PBE0's by 49%, HISS's by 41% and r²SCAN's by 27%. HSE06's changes between metals were off by 17% of the measured changes, within our bar of 50%. HSE06's gap of amorphous InGaZnO₄ is 21% under measured ones, and DD-PBE0's and HISS's are 8 to 9% over.", "cell": {"atoms": "In72 O108", "side_Å": 13.46, "film's_density_g/cm³": 6.77}, "site": "cell 1, site 115, an O that was chosen at random, apart from its cell's others, though its defect then led to a lower form of the cell", "cell's_gap_eV": {"r²SCAN": 1.04, "HSE06": 1.98, "DD-PBE0": 2.6, "HISS": 2.9, "HSE06, relaxed": 2.05}, "calculated_static_permittivity_in_the_correction": 15.9, "charges": [{"charge": "0", "starting_structures": "48", "it_is": "a peroxide ion", "bonds": ["O–O at 1.502 Å"], "its_anions": [{"atom": "O", "its_metals_(and_how_many_O_each_has)": "In at 2.18 Å (5 O), In at 2.48 Å (5 O)", "Bader_charge_e": -0.71}, {"atom": "O", "its_metals_(and_how_many_O_each_has)": "In at 2.15 Å (5 O), In at 2.27 Å (5 O)", "Bader_charge_e": -0.72}], "from_the_chosen_site_Å": 3.5, "film's_change": {"furthest_move": "In by 0.47 Å", "bonds_made": "1 In–O"}, "atoms_within_3.5_Å_xyz": "O 0.02 -0.54 -0.52; O -0.02 0.54 0.52; In 2.20 -0.66 -0.54; In -1.36 1.88 -0.49; In -1.36 0.00 2.26; In -1.32 -2.58 -0.06; O -1.11 -2.01 1.84; O 2.56 -0.82 1.44; O -2.80 0.83 0.95; O 2.81 1.24 -1.00; O -0.23 2.49 -2.09; O -2.59 0.80 -1.85; O -1.11 -2.47 -2.10; In -1.30 -0.47 -3.15", "its_own_atoms'_wavenumbers_cm⁻¹": [838, 437, 389, 348, 242, 199], "formation_energy_eV": {"r²SCAN": 0.25, "HSE06": 0.5, "DD-PBE0": 0.49, "HISS": 0.49, "HSE06, relaxed": 0.48}, "to_add_for_a_free_energy_eV": {"against": "0.2 bar of O₂"}}, {"charge": "−1", "starting_structures": "9, of which 8 trapped their charge on other atoms", "its_anions": [{"atom": "O", "its_metals_(and_how_many_O_each_has)": "In at 2.15 Å (5 O), In at 2.27 Å (6 O), In at 2.32 Å (5 O)", "Bader_charge_e": -1.0, "spin": 0.51}], "atoms_with_at_least_0.1_of_the_hole's_spin": [{"atom": "O", "its_metals_(and_how_many_O_each_has)": "In at 2.15 Å (5 O), In at 2.27 Å (6 O), In at 2.32 Å (5 O)", "Bader_charge_e": -1.0, "spin": 0.51, "is_the_defect's_own_atom": true}, {"atom": "O", "its_metals_(and_how_many_O_each_has)": "In at 2.07 Å (6 O), In at 2.07 Å (5 O), In at 2.23 Å (6 O), In at 2.47 Å (6 O)", "Bader_charge_e": -1.14, "spin": 0.27, "from_the_first_Å": 2.36, "is_the_defect's_own_atom": false}, {"atom": "O", "its_metals_(and_how_many_O_each_has)": "In at 2.18 Å (5 O), In at 2.22 Å (5 O), In at 2.26 Å (5 O), In at 2.27 Å (5 O)", "Bader_charge_e": -1.24, "spin": 0.11, "from_the_first_Å": 2.55, "is_the_defect's_own_atom": false}], "from_the_chosen_site_Å": 4.72, "film's_change": {"furthest_move": "O by 0.91 Å", "move_over_0.5_Å": "1 O", "bonds_made": "1 In–O"}, "atoms_within_3.5_Å_xyz": "O 0.00 0.00 0.00; In 2.03 0.24 0.66; In -0.85 0.30 -2.08; In -1.01 -1.86 0.95; O -0.73 -1.96 -1.10; O 0.69 1.62 1.84; In -0.85 2.54 0.59; O -2.20 1.64 -0.83; O 2.53 -1.62 -0.37; O 1.03 -0.37 -2.94; O -0.65 -1.23 2.82; In 1.16 -2.35 -1.86; O 0.26 3.21 -1.02; O -3.02 -1.51 0.39; O -2.28 1.55 2.00; In -0.77 0.79 3.29", "formation_energy_eV": {"r²SCAN": 0.02, "HSE06": 0.43, "DD-PBE0": 0.15, "HISS": 0.03, "HSE06, relaxed": 0.37}, "of_which_the_images'_correction_in_r²SCAN_eV": 0.07, "the_hole_as_it_relaxed_in_HSE06_directly,_with_that_method's_lengths_and_spins": {"its_anions": [{"atom": "O", "its_metals_(and_how_many_O_each_has)": "In at 2.16 Å (5 O), In at 2.33 Å (6 O), In at 2.35 Å (5 O)", "spin": 0.67}], "atoms_with_at_least_0.1_of_the_hole's_spin": [{"atom": "O", "its_metals_(and_how_many_O_each_has)": "In at 2.16 Å (5 O), In at 2.33 Å (6 O), In at 2.35 Å (5 O)", "spin": 0.67, "is_the_defect's_own_atom": true}, {"atom": "O", "its_metals_(and_how_many_O_each_has)": "In at 2.06 Å (5 O), In at 2.07 Å (6 O), In at 2.24 Å (5 O), In at 2.43 Å (6 O)", "spin": 0.18, "from_the_first_Å": 2.36, "is_the_defect's_own_atom": false}, {"atom": "O", "its_metals_(and_how_many_O_each_has)": "In at 2.19 Å (5 O), In at 2.22 Å (5 O), In at 2.26 Å (5 O), In at 2.28 Å (5 O)", "spin": 0.11, "from_the_first_Å": 2.49, "is_the_defect's_own_atom": false}], "from_the_chosen_site_Å": 4.7, "from_the_other_charges'_forms_Å": {"0": 1.3, "−2": 0.5}, "film's_change": {"furthest_move": "O by 0.88 Å", "move_over_0.5_Å": "1 O", "bonds_broken": "2 In–O", "bonds_made": "1 In–O"}, "formation_energy_eV": {"HSE06, relaxed": 0.37}}}, {"charge": "−2", "starting_structures": "39", "it_is": "an oxide ion", "its_anions": [{"atom": "O", "its_metals_(and_how_many_O_each_has)": "In at 2.15 Å (5 O), In at 2.16 Å (5 O), In at 2.21 Å (5 O), In at 2.54 Å (7 O)", "Bader_charge_e": -1.29}], "from_the_chosen_site_Å": 5.16, "film's_change": {"furthest_move": "O by 1.39 Å", "move_over_0.5_Å": "3 O", "bonds_broken": "2 In–O", "bonds_made": "2 In–O"}, "atoms_within_3.5_Å_xyz": "O 0.00 0.00 0.00; In 1.83 0.60 0.94; In -0.92 0.79 -1.79; In -1.12 -1.50 1.18; In 0.92 -1.89 -1.43; O 2.47 -1.27 -0.06; O -0.97 -2.53 -0.62; O 0.93 -0.05 -2.75; O 0.56 1.99 2.09; O -2.27 2.07 -0.52; O -0.71 -0.85 3.07; In -0.93 3.02 0.90; O -3.10 -0.97 0.87; O -2.54 -0.42 -2.26", "its_own_atoms'_wavenumbers_cm⁻¹": [492, 421, 264], "formation_energy_eV": {"r²SCAN": -0.74, "HSE06": -0.6, "DD-PBE0": -1.17, "HISS": -1.47, "HSE06, relaxed": -0.69}, "of_which_the_images'_correction_in_r²SCAN_eV": 0.28, "to_add_for_a_free_energy_eV": {"against": "0.2 bar of O₂"}}], "between_the_charges'_forms_in_r²SCAN_Å": {"0 and −1": 1.3, "0 and −2": 1.7, "−1 and −2": 0.5}, "levels_from_the_conduction_edge_eV": {"(0/−2)": {"r²SCAN": -0.5, "HSE06": -0.55, "DD-PBE0": -0.83, "HISS": -0.98, "HSE06, relaxed": -0.58}, "(0/−1)": {"r²SCAN": -0.23, "HSE06": -0.06, "DD-PBE0": -0.34, "HISS": -0.46, "HSE06, relaxed": -0.11}, "(−1/−2)": {"r²SCAN": -0.76, "HSE06": -1.03, "DD-PBE0": -1.32, "HISS": -1.5, "HSE06, relaxed": -1.06}}, "those_levels_over_the_valence_edge_eV": {"(0/−2)": {"r²SCAN": 0.55, "HSE06": 1.43, "DD-PBE0": 1.77, "HISS": 1.92, "HSE06, relaxed": 1.47}, "(0/−1)": {"r²SCAN": 0.82, "HSE06": 1.91, "DD-PBE0": 2.26, "HISS": 2.45, "HSE06, relaxed": 1.94}, "(−1/−2)": {"r²SCAN": 0.28, "HSE06": 0.94, "DD-PBE0": 1.28, "HISS": 1.4, "HSE06, relaxed": 0.99}}, "correlation_energy_U,_the_second_electron's_level_less_the_first's_eV": {"r²SCAN": -0.53, "HSE06": -0.97, "DD-PBE0": -0.98, "HISS": -1.04, "HSE06, relaxed": -0.95}, "stablest_of_these_charges_at_the_conduction_edge,_before_any_hop": {"r²SCAN": "−2", "HSE06": "−2", "DD-PBE0": "−2", "HISS": "−2", "HSE06, relaxed": "−2"}, "those_methods_agree_on_it": true, "notes": ["Adding this defect and undoing it lowered the cell by 0.23 eV in r²SCAN, so the search began again from the lower cell, in which the chosen O may have moved, and all values are counted from that."], "note_on_the_runs": "A run of rough relaxations has up to four, with the time of all and the steps of the longest.", "run_times": ["rough r²SCAN relaxations of a search, in our DFT code, 77 runs (180 to 181 atoms): 84 to 2,190 s each on 4 vCPUs (AMD EPYC, Intel Xeon).", "relaxations with a learned potential, and not DFT, 4 runs (181 atoms): 6 to 11 s each on one shared H100.", "r²SCAN relaxation and single point, in our DFT code, 11 runs (180 to 181 atoms): 184 to 547 s each on 8 vCPUs (AMD EPYC, Intel Xeon).", "single points in HSE06, DD-PBE0, HISS, with the search for lower states, in our DFT code, 7 runs (180 to 181 atoms): 40 to 137 s each on one H100.", "HSE06 relaxation and single point, in our DFT code, 9 runs (180 to 181 atoms): 24 to 64 s each on one H100.", "r²SCAN force constants by finite differences, in our DFT code, 5 runs (180 to 181 atoms): 234 to 729 s each on 8 vCPUs (AMD EPYC, Intel Xeon).", "the molecule O₂ in each method, in our DFT code (2 atoms): 53 s on one H200.", "r²SCAN force constants by finite differences, in our DFT code (180 atoms): 11 s on one H200.", "rough r²SCAN relaxations of a search, in our DFT code (180 atoms): 10 s on one H200.", "single points in r²SCAN, HSE06, DD-PBE0, HISS, with the search for lower states, in our DFT code (180 atoms): 140 s on one H100.", "single points in HSE06, with the search for lower states, in our DFT code (180 atoms): 48 s on one H100.", "r²SCAN relaxation and single point, in our DFT code (180 atoms): 13 s on one H200."]}